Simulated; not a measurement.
{"material": "amorphous Si₉₃Sr₇ oxide", "nominal_atomic_percent": {"O": 65.87, "Si": 31.74, "Sr": 2.39}, "how_its_cells_were_made": "The learned potential PET-MAD-S 1.6 cooled 6 melts of about 100 atoms (starting temperature 4100 to 4500 K) at 90 to 99 K/ps, with its pressure corrected to DFT's, to 45% of their starting temperature, and then to 300 K in a few ps. VASP, in r²SCAN+rVV10 without spin, then relaxed each glass's atoms and volume at 0 K. Springs kept the hot anions from pairing. So fast a quench leaves more disorder than a real glass has, and the composition may really crystallise or unmix.", "cell": "Number 4 of 6. One cell's values scatter about the glass's.", "atoms_in_the_cell": {"O": 66, "Si": 32, "Sr": 2}, "structure": {"method": "A learned potential's quench, last relaxed in r²SCAN+rVV10 by our DFT code.", "cubic_cell_side_angstrom": 11.241, "positions_angstrom": {"O": [[8.3, 4.85, 3.71], [9.57, 2.98, 7.1], [3.69, 3.44, 1.13], [5.21, 4.57, 7.53], [7.06, 7.31, 7.77], [8.36, 5.06, 8.24], [0.56, 7.04, 1.75], [6.13, 0.74, 4.17], [3.07, 6.87, 2.23], [3.65, 4.76, 3.53], [8.08, 6.8, 10.24], [5.23, 5.52, 1.9], [5.78, 5.87, 4.36], [2.09, 11.14, 9.9], [9.35, 3.12, 9.74], [8.83, 10.79, 8.5], [1.88, 7.25, 6.58], [2.63, 4.24, 7.98], [11.09, 2.9, 0.5], [10.51, 0.85, 10.13], [3.66, 1.91, 10.28], [10.98, 0.7, 7.54], [0.82, 2.96, 6.6], [1.38, 4.68, 1.81], [5.98, 2.8, 0.01], [3.67, 7.18, 4.62], [1.26, 6.14, 4.14], [5.75, 3.06, 2.65], [1.35, 8.67, 4.46], [4.12, 0.39, 8.35], [4.55, 10.03, 3.63], [1.36, 11.21, 3.89], [1.27, 8.91, 11.18], [4.25, 11.17, 5.85], [0.04, 5.01, 7.83], [8.04, 6.56, 5.51], [5.36, 7.81, 2.79], [1.24, 2.2, 2.65], [2.52, 0.02, 1.53], [3.71, 6.55, 8.43], [7.08, 9.8, 3.14], [0.71, 2.93, 9.28], [0.06, 9.52, 2.26], [9.01, 5.71, 1.31], [6.87, 0.88, 1.64], [8.32, 9.12, 6.53], [5.32, 2.07, 6.64], [10.47, 5.78, 10.36], [1.16, 6.89, 9.07], [8.57, 0.37, 6.01], [10.38, 3.91, 2.77], [10.38, 10.19, 4.62], [2.5, 8.91, 8.7], [9.96, 8.08, 0.38], [10.52, 1.63, 5.05], [7.06, 4.03, 5.8], [7.18, 2.82, 8.16], [11.23, 9.79, 9.07], [9.77, 7.13, 8.23], [3.54, 1.3, 3.64], [4.57, 10.55, 10.75], [4.31, 4.45, 10.0], [8.12, 3.22, 1.53], [6.16, 8.49, 5.31], [8.71, 0.63, 3.41], [6.45, 10.93, 7.35]], "Si": [[9.56, 0.33, 4.73], [8.9, 4.41, 2.26], [5.06, 0.52, 7.11], [9.36, 6.6, 0.01], [4.41, 3.13, 10.95], [1.12, 3.77, 7.99], [2.14, 7.34, 4.96], [6.16, 3.38, 7.0], [4.54, 4.13, 2.34], [4.5, 6.36, 3.26], [0.16, 8.43, 1.06], [3.7, 0.31, 9.93], [2.19, 0.87, 2.79], [7.19, 0.18, 3.07], [10.97, 6.24, 8.88], [0.51, 9.87, 3.79], [10.38, 11.13, 8.83], [4.57, 0.28, 4.32], [1.48, 9.69, 9.73], [7.34, 7.87, 6.24], [10.76, 1.97, 6.6], [7.99, 10.6, 7.13], [1.68, 6.11, 2.48], [3.99, 4.95, 8.51], [6.66, 2.48, 1.44], [8.24, 6.62, 8.63], [0.47, 3.37, 1.91], [2.38, 7.41, 8.12], [7.15, 5.32, 4.8], [10.74, 2.44, 10.26], [5.81, 8.96, 3.78], [8.62, 3.47, 8.36]], "Sr": [[10.51, 4.93, 5.22], [3.76, 9.26, 1.23]]}}, "density": {"method": "The volume that VASP's r²SCAN+rVV10 gave after the learned potential's quench.", "known_error": "It was 4% from the measured density (root mean square) in 45 oxide glasses and dense films.", "g_per_cm3": 2.49}, "thermal_conductivity": {"method": "Calculated by the harmonic theory of Allen and Feldman, in r²SCAN+rVV10 without spin, by our plane-wave PAW DFT code. That relaxed the cell's atoms again at its volume, to 0.003 eV/Å, and found its force constants by perturbation theory, at 500 eV and Γ. They were interpolated to 4×4×4 wavevectors, with the long-ranged forces of the Born charges. A mode's diffusivity sums its couplings to the others by the heat flux, and we gave that sum's delta function a Gaussian's standard deviation of 1.5 meV, which is four spacings of the lower half of the modes. The modes have Bose–Einstein statistics, and the structure is frozen at every temperature. Anharmonicity, the long free paths of sound waves, any electrons' heat and a film's interfaces are left out.", "known_error": "It usually reads low, and it failed its check on films. For about 55 bulk oxide glasses at room temperature, it gave a median 0.8 of the measured value, and 0.65 to 1.1 for eight in ten. About a quarter of those were measured as diffusivities, which we multiplied by our own heat capacities. For 19 oxide and nitride films the median was 0.8 too, but that range was 0.5 to 1.6, and it predicted the changes between one laboratory's films no better than assuming none. In–Zn and In–Ga–Zn oxides read 0.45 to 0.75, and no oxide of Hf or Zr could be checked. Other temperatures are nearly unchecked, and the cold values can be much lower still, as Si₃N₄'s was at 100 K.", "at_300_k_w_per_m_k": 0.926, "along_x_y_and_z_at_300_k_w_per_m_k": [0.894, 0.971, 0.913], "by_temperature_w_per_m_k": {"100 K": 0.448, "150 K": 0.632, "200 K": 0.762, "250 K": 0.856, "300 K": 0.926, "400 K": 1.02, "500 K": 1.08, "600 K": 1.12}}, "dielectric_response": {"method": "Perturbation theory in r²SCAN+rVV10 by our DFT code, on a shifted 2×2×2 mesh, with the ions' part from the harmonic modes at Γ. One soft mode can dominate that part in a cell.", "known_error": "These weren't themselves checked against measurements. In 356 oxide cells both constants were a median 2% above those of a method in VASP, whose static constant erred by about 25% against measured oxides. That one was 1.6 to 1.8 times too high for five of nine films with much La or Zr, and only 0.4 to 0.6 of the four highest measured constants, those of Nb₂O₅, SrTa₂O₆, LaLuO₃ and a bismuth borate.", "electronic_dielectric_constant": 2.27, "static_dielectric_constant": 4.73, "mean_born_charges_e": {"O": -1.63, "Si": 3.21, "Sr": 2.4}}, "run_times": ["r²SCAN+rVV10 relaxation, perturbation theory with a field and Allen–Feldman sums in our DFT code (100 atoms): 434 s on 16 vCPUs (AMD EPYC)."]}